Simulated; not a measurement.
{"formula": "Ba2ScAlSe5", "space_group": "Cmc2_1", "property": "spontaneous polarisation and its reversal", "method": {"name": "r²SCAN+rVV10, by the Berry phase along a path from a relaxed non-polar structure, at 0 K", "program": "The DFT code, with our own scripts for that structure, the path, the branch and the barrier", "known_error": "In our tests on 22 ferroelectric phases, the polarisation at 0 K was typically 28% from the one measured at finite temperature and usually too high, by half or more in all five with barriers under 5 meV per atom. At worst it was 6.6 times the measured one in SrBi₂Ta₂O₉ and 3.5 times in Sn₂P₂S₆, or 1.9 and 2.3 times other published values, which we took up only after seeing those misses. No measurement tests the barrier or the field."}, "notes": ["The polarisation is the change from the reference, a non-polar structure halfway to the reversed crystal, on the one branch that the Berry phase follows over 6 points of a path from there to the crystal, which are interpolated and not relaxed. It is the charge that this route carries, and one that moves other atoms, or turns whole molecules, can give another size or the opposite sign.", "The reference was relaxed with its symmetry held, and is given with its own axes, origin and order of sites.", "The ideal field comes from the path's steepest slope of the energy against the polarisation, with the whole crystal turning over at once. Real crystals switch at far lower fields, by moving the walls between domains, if they don't break down first.", "Of three far references that were found, DFT was given only the one that a learned potential, PET-OMat, chose after relaxing each itself. No value here is the potential's.", "References were sought only in the crystal's primitive cell. An antipolar order that needs a larger cell wasn't tried, and could lie far lower, even below the crystal.", "The remaining notes are on the crystal's structure and ground state.", "The gap in r²SCAN+rVV10 is typically 20 to 30% too narrow, by our tests."], "caution": "Some of these results are doubtful; see the notes after them.", "structure": {"cell": {"a": 4.107, "b": 18.557, "c": 13.191}, "sites": [["Ba", "4a", 0, 0.1207, 0], ["Ba", "4a", 0, 0.1304, 0.3662], ["Sc", "4a", 0, 0.2075, 0.661], ["Al", "4a", 0, 0.4378, 0.2542], ["Se", "4a", 0, 0.0498, 0.6521], ["Se", "4a", 0, 0.2955, 0.0291], ["Se", "4a", 0, 0.3124, 0.306], ["Se", "4a", 0, 0.3462, 0.6806], ["Se", "4a", 0, 0.5, 0.4079]], "relaxed_in": "r²SCAN+rVV10", "starting_structure": "a calculated one from the Alexandria database"}, "values": {"spontaneous_polarisation_μC_per_cm2": 28.3, "switching_barrier_upper_bound_meV_per_atom": 169, "polar_well_depth_upper_bound_meV_per_atom": 158, "ideal_switching_field_upper_bound_MV_per_cm": 86.6, "its_components_along_the_axes_μC_per_cm2": {"c": 28.3}, "quanta_between_branches_μC_per_cm2": {"c": 42.0}, "shifts_along_the_polarisation_Å": {"Ba1": 0.41, "Ba2": 0.06, "Sc": -0.05, "Al": 1.17, "Se1": -0.17, "Se2": 0.03, "Se3": 0.03, "Se4": 0.2, "Se5": -0.1}, "reference_band_gap_eV": 0.73, "reference_energy_above_the_crystal_meV_per_atom": 158, "reference_structure": {"space_group": "Cmcm", "cell": {"a": 4.229, "b": 19.247, "c": 12.529}, "sites": [["Ba", "8f", 0, 0.3893, 0.0537], ["Sc", "4c", 0, 0.7303, 0.25], ["Al", "4c", 0, 0.1083, 0.25], ["Se", "4a", 0, 0, 0], ["Se", "4c", 0, 0.5508, 0.25], ["Se", "4c", 0, 0.8578, 0.25], ["Se", "8f", 0, 0.2008, 0.1117]]}}, "ground_state": {"method": "r²SCAN+rVV10", "program": "dft", "energy_above_hull_meV_per_atom": 9, "magnetic_order": "none"}, "notes_on_the_results": {"notes": ["The shifts of the crystal's sites run from the reference to the crystal, and are measured from the mean of the Se atoms. The largest shift in any direction is 1.45 Å, of Al.", "The path has a hump, 65% of the way from the crystal to the reference. It may be far smaller or absent on a better path, and another route could be easier. Without the hump, the barrier would be the reference's own height.", "The path has a gap at every point that was calculated.", "The search went on to far references, which take a large shear, or a shift of over 1.2 Å for some atom or 0.56 Å as a root mean square. Their paths' values are printed only for comparison, since a real crystal may well not switch by so long a route.", "A far one, in space group C2/c, lies 309 meV per atom above the crystal. Its unrelaxed path's barrier is 508 meV per atom, and it carries 55.8 μC/cm²."]}, "run_times": {"this_property": ["r²SCAN+rVV10 relaxation, 4 runs (18 atoms): from 13 s (40 k-points, 2 steps) to 25 s (20 k-points, 10 steps) on 16 vCPUs (AMD EPYC), summing to 71 s.", "r²SCAN+rVV10 single point, 2 runs (18 atoms, 80 k-points): 14 to 16 s each on 16 vCPUs (AMD EPYC).", "r²SCAN+rVV10 single point with band energies, 4 runs (18 atoms, 80 k-points): from 14 s (bands at 8 k-points) to 32 s (bands at 98 k-points) on 16 vCPUs, summing to 86 s.", "r²SCAN+rVV10 single point with Berry-phase polarisation, 17 runs (18 atoms): from 13 s to 27 s (both of those: 98 k-points) on 16 vCPUs (AMD EPYC), summing to 5.3 min.", "The learned potential PET-OMat, screening of polarisation-switching paths (18 atoms, 3 paths): 32 s on 4 vCPUs (AMD EPYC).", "Together these used 2.3 vCPU-hours."]}}